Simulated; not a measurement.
{"series": "the step X–F → bare X + F in a nearby bond (X is the site's own atom), at the dangling bonds in a stack of SiO₂ on the polar faces of 4H-SiC", "what_changes": "the site", "about": "These values are gathered from the members' own records, and the series may have further members that aren't given here. A pair of members is compared in the methods that have both. The methods disagree on it if two put it in opposite orders, each by more than any stated margin, and it's otherwise too close to tell if one is within that margin. Signs are counted likewise. A percentage is null where the mean size is within the margin. Agreement between methods doesn't show that they're right.", "quantities": [{"quantity": "the barrier from the start, in eV", "methods_and_checks": ["Plane-wave PAW DFT, with waves that fade out about a cutoff of 510 eV and end at 561, the one k-point (¼, ¼, ¼) and 0.01 eV of Gaussian smearing. A learned potential proposed each route, and r²SCAN and HSE06 each relaxed its ends and its elastic band, unless a member's note says otherwise. The other hybrids are single points on HSE06's path, and the other functionals on r²SCAN's. Each member has its own lowest route, so the partner atoms can differ, as well as what the series changes. A route has a start and an end. Each is this route's own local minimum, with the reactants or the products side by side, and their lowest form can lie well under it. A site alone was relaxed once from the clean stack's structure, with no search for lower forms. Against 10 measured activation energies of H₂'s reaction with dangling bonds and of the H's loss, with zero-point terms, HSE06 was 0.35 eV off on average (16% of their size). That missed our marks, but beat predicting no change between like cases. The others' mean misses were: HISS 0.36 eV (17%), r²SCAN 0.39 eV (18%). At the Si and Ge of a channel, its barriers counted from H₂ in the gas were on average 0.33 eV too low (21%), and its energies to free an H atom 0.48 eV too high (18%). Some of the measured barriers count from H₂ dissolved in the oxide, which could move that first error by 0.1 eV (6%) either way. Those are all in Si, SiGe, SiC or SiO₂, and no other material's, passivant's or step's energy was checked."], "members": [{"member": "a dangling bond on C, backed by three Si, at H186, 0.8 Å into the 4H-SiC from interface 2, the C face, (000-1), of 4H-SiC under SiO₂", "note": "In r²SCAN another route's end, with the products placed otherwise, lies 0.18 eV under this one's, so the barrier from there is that much higher.", "HSE06": 4.74, "HISS": 4.85, "r²SCAN": 4.56, "RPBE": 4.37}, {"member": "a dangling bond on Si, backed by three C, at H183, 0.8 Å into the 4H-SiC from interface 1, the Si face, (0001), of 4H-SiC under SiO₂", "note": "In HSE06 and r²SCAN F283 ends on Si178 alone, and not midway in a bond.", "HSE06": 1.93, "HISS": 2.1, "r²SCAN": 1.89, "RPBE": 1.57}], "agreement": {"margin": 0.05, "all methods": {"on_each_member's_sign": {"agree": 2, "disagree": 0}, "on_each_pair's_order": {"agree": 1, "disagree": 0}}, "HISS against HSE06": {"on_each_member's_sign": {"agree": 2, "disagree": 0}, "on_each_pair's_order": {"agree": 1, "disagree": 0}, "mean_difference": 0.14, "mean_absolute_difference_as_percent_of_the_mean_size": 4.2, "mean_absolute_difference_in_changes_between_members_as_percent_of_their_mean_size": 2.1}, "r²SCAN against HSE06": {"on_each_member's_sign": {"agree": 2, "disagree": 0}, "on_each_pair's_order": {"agree": 1, "disagree": 0}, "mean_difference": -0.11, "mean_absolute_difference_as_percent_of_the_mean_size": 3.3, "mean_absolute_difference_in_changes_between_members_as_percent_of_their_mean_size": 5.0}, "RPBE against HSE06": {"on_each_member's_sign": {"agree": 2, "disagree": 0}, "on_each_pair's_order": {"agree": 1, "disagree": 0}, "mean_difference": -0.365, "mean_absolute_difference_as_percent_of_the_mean_size": 10.9, "mean_absolute_difference_in_changes_between_members_as_percent_of_their_mean_size": 0.4}}}, {"quantity": "the reverse barrier, in eV", "methods_and_checks": ["Plane-wave PAW DFT, with waves that fade out about a cutoff of 510 eV and end at 561, the one k-point (¼, ¼, ¼) and 0.01 eV of Gaussian smearing. A learned potential proposed each route, and r²SCAN and HSE06 each relaxed its ends and its elastic band, unless a member's note says otherwise. The other hybrids are single points on HSE06's path, and the other functionals on r²SCAN's. Each member has its own lowest route, so the partner atoms can differ, as well as what the series changes. A route has a start and an end. Each is this route's own local minimum, with the reactants or the products side by side, and their lowest form can lie well under it. A site alone was relaxed once from the clean stack's structure, with no search for lower forms. Against 10 measured activation energies of H₂'s reaction with dangling bonds and of the H's loss, with zero-point terms, HSE06 was 0.35 eV off on average (16% of their size). That missed our marks, but beat predicting no change between like cases. The others' mean misses were: HISS 0.36 eV (17%), r²SCAN 0.39 eV (18%). At the Si and Ge of a channel, its barriers counted from H₂ in the gas were on average 0.33 eV too low (21%), and its energies to free an H atom 0.48 eV too high (18%). Some of the measured barriers count from H₂ dissolved in the oxide, which could move that first error by 0.1 eV (6%) either way. Those are all in Si, SiGe, SiC or SiO₂, and no other material's, passivant's or step's energy was checked."], "members": [{"member": "a dangling bond on C, backed by three Si, at H186, 0.8 Å into the 4H-SiC from interface 2, the C face, (000-1), of 4H-SiC under SiO₂", "note": "In r²SCAN another route's end, with the products placed otherwise, lies 0.18 eV under this one's, so the barrier from there is that much higher.", "HSE06": 0.24, "HISS": 0.26, "r²SCAN": 0.13, "RPBE": 0.03}, {"member": "a dangling bond on Si, backed by three C, at H183, 0.8 Å into the 4H-SiC from interface 1, the Si face, (0001), of 4H-SiC under SiO₂", "note": "In HSE06 and r²SCAN F283 ends on Si178 alone, and not midway in a bond.", "HSE06": 0.32, "HISS": 0.33, "r²SCAN": 0.32, "RPBE": 0.27}], "agreement": {"margin": 0.05, "all methods": {"on_each_member's_sign": {"agree": 1, "disagree": 0, "too_close_to_tell": 1}, "on_each_pair's_order": {"agree": 1, "disagree": 0}}, "HISS against HSE06": {"on_each_member's_sign": {"agree": 2, "disagree": 0}, "on_each_pair's_order": {"agree": 1, "disagree": 0}, "mean_difference": 0.015, "mean_absolute_difference_as_percent_of_the_mean_size": 5.4, "mean_absolute_difference_in_changes_between_members_as_percent_of_their_mean_size": 12.5}, "r²SCAN against HSE06": {"on_each_member's_sign": {"agree": 2, "disagree": 0}, "on_each_pair's_order": {"agree": 1, "disagree": 0}, "mean_difference": -0.055, "mean_absolute_difference_as_percent_of_the_mean_size": 19.6, "mean_absolute_difference_in_changes_between_members_as_percent_of_their_mean_size": 137.5}, "RPBE against HSE06": {"on_each_member's_sign": {"agree": 1, "disagree": 0, "too_close_to_tell": 1}, "on_each_pair's_order": {"agree": 1, "disagree": 0}, "mean_difference": -0.13, "mean_absolute_difference_as_percent_of_the_mean_size": 46.4, "mean_absolute_difference_in_changes_between_members_as_percent_of_their_mean_size": 200.0}}}, {"quantity": "the reaction energy, in eV", "methods_and_checks": ["Plane-wave PAW DFT, with waves that fade out about a cutoff of 510 eV and end at 561, the one k-point (¼, ¼, ¼) and 0.01 eV of Gaussian smearing. A learned potential proposed each route, and r²SCAN and HSE06 each relaxed its ends and its elastic band, unless a member's note says otherwise. The other hybrids are single points on HSE06's path, and the other functionals on r²SCAN's. Each member has its own lowest route, so the partner atoms can differ, as well as what the series changes. A route has a start and an end. Each is this route's own local minimum, with the reactants or the products side by side, and their lowest form can lie well under it. A site alone was relaxed once from the clean stack's structure, with no search for lower forms. Against 10 measured activation energies of H₂'s reaction with dangling bonds and of the H's loss, with zero-point terms, HSE06 was 0.35 eV off on average (16% of their size). That missed our marks, but beat predicting no change between like cases. The others' mean misses were: HISS 0.36 eV (17%), r²SCAN 0.39 eV (18%). At the Si and Ge of a channel, its barriers counted from H₂ in the gas were on average 0.33 eV too low (21%), and its energies to free an H atom 0.48 eV too high (18%). Some of the measured barriers count from H₂ dissolved in the oxide, which could move that first error by 0.1 eV (6%) either way. Those are all in Si, SiGe, SiC or SiO₂, and no other material's, passivant's or step's energy was checked."], "members": [{"member": "a dangling bond on C, backed by three Si, at H186, 0.8 Å into the 4H-SiC from interface 2, the C face, (000-1), of 4H-SiC under SiO₂", "note": "In r²SCAN another route's end, with the products placed otherwise, lies 0.18 eV under this one's, so the barrier from there is that much higher.", "HSE06": 4.49, "HISS": 4.59, "r²SCAN": 4.43, "RPBE": 4.34}, {"member": "a dangling bond on Si, backed by three C, at H183, 0.8 Å into the 4H-SiC from interface 1, the Si face, (0001), of 4H-SiC under SiO₂", "note": "In HSE06 and r²SCAN F283 ends on Si178 alone, and not midway in a bond.", "HSE06": 1.61, "HISS": 1.77, "r²SCAN": 1.56, "RPBE": 1.29}], "agreement": {"margin": 0.05, "all methods": {"on_each_member's_sign": {"agree": 2, "disagree": 0}, "on_each_pair's_order": {"agree": 1, "disagree": 0}}, "HISS against HSE06": {"on_each_member's_sign": {"agree": 2, "disagree": 0}, "on_each_pair's_order": {"agree": 1, "disagree": 0}, "mean_difference": 0.13, "mean_absolute_difference_as_percent_of_the_mean_size": 4.3, "mean_absolute_difference_in_changes_between_members_as_percent_of_their_mean_size": 2.1}, "r²SCAN against HSE06": {"on_each_member's_sign": {"agree": 2, "disagree": 0}, "on_each_pair's_order": {"agree": 1, "disagree": 0}, "mean_difference": -0.055, "mean_absolute_difference_as_percent_of_the_mean_size": 1.8, "mean_absolute_difference_in_changes_between_members_as_percent_of_their_mean_size": 0.3}, "RPBE against HSE06": {"on_each_member's_sign": {"agree": 2, "disagree": 0}, "on_each_pair's_order": {"agree": 1, "disagree": 0}, "mean_difference": -0.235, "mean_absolute_difference_as_percent_of_the_mean_size": 7.7, "mean_absolute_difference_in_changes_between_members_as_percent_of_their_mean_size": 5.9}}}, {"quantity": "the top's height over the separated reactants, with the site neutral, any molecule in the gas and any carrier at the band edge of 4H-SiC, in eV", "methods_and_checks": ["Plane-wave PAW DFT, with waves that fade out about a cutoff of 510 eV and end at 561, the one k-point (¼, ¼, ¼) and 0.01 eV of Gaussian smearing. A learned potential proposed each route, and r²SCAN and HSE06 each relaxed its ends and its elastic band, unless a member's note says otherwise. The other hybrids are single points on HSE06's path, and the other functionals on r²SCAN's. Each member has its own lowest route, so the partner atoms can differ, as well as what the series changes. A route has a start and an end. Each is this route's own local minimum, with the reactants or the products side by side, and their lowest form can lie well under it. A site alone was relaxed once from the clean stack's structure, with no search for lower forms. Against 10 measured activation energies of H₂'s reaction with dangling bonds and of the H's loss, with zero-point terms, HSE06 was 0.35 eV off on average (16% of their size). That missed our marks, but beat predicting no change between like cases. The others' mean misses were: HISS 0.36 eV (17%), r²SCAN 0.39 eV (18%). At the Si and Ge of a channel, its barriers counted from H₂ in the gas were on average 0.33 eV too low (21%), and its energies to free an H atom 0.48 eV too high (18%). Some of the measured barriers count from H₂ dissolved in the oxide, which could move that first error by 0.1 eV (6%) either way. Those are all in Si, SiGe, SiC or SiO₂, and no other material's, passivant's or step's energy was checked."], "members": [{"member": "a dangling bond on C, backed by three Si, at H186, 0.8 Å into the 4H-SiC from interface 2, the C face, (000-1), of 4H-SiC under SiO₂", "note": "In r²SCAN another route's end, with the products placed otherwise, lies 0.18 eV under this one's, so the barrier from there is that much higher.", "HSE06": 4.74, "HISS": 4.85, "r²SCAN": 4.56, "RPBE": 4.37}, {"member": "a dangling bond on Si, backed by three C, at H183, 0.8 Å into the 4H-SiC from interface 1, the Si face, (0001), of 4H-SiC under SiO₂", "note": "In HSE06 and r²SCAN F283 ends on Si178 alone, and not midway in a bond.", "HSE06": 1.93, "HISS": 2.09, "r²SCAN": 1.89, "RPBE": 1.56}], "agreement": {"margin": 0.05, "all methods": {"on_each_member's_sign": {"agree": 2, "disagree": 0}, "on_each_pair's_order": {"agree": 1, "disagree": 0}}, "HISS against HSE06": {"on_each_member's_sign": {"agree": 2, "disagree": 0}, "on_each_pair's_order": {"agree": 1, "disagree": 0}, "mean_difference": 0.135, "mean_absolute_difference_as_percent_of_the_mean_size": 4.0, "mean_absolute_difference_in_changes_between_members_as_percent_of_their_mean_size": 1.8}, "r²SCAN against HSE06": {"on_each_member's_sign": {"agree": 2, "disagree": 0}, "on_each_pair's_order": {"agree": 1, "disagree": 0}, "mean_difference": -0.11, "mean_absolute_difference_as_percent_of_the_mean_size": 3.3, "mean_absolute_difference_in_changes_between_members_as_percent_of_their_mean_size": 5.0}, "RPBE against HSE06": {"on_each_member's_sign": {"agree": 2, "disagree": 0}, "on_each_pair's_order": {"agree": 1, "disagree": 0}, "mean_difference": -0.37, "mean_absolute_difference_as_percent_of_the_mean_size": 11.1, "mean_absolute_difference_in_changes_between_members_as_percent_of_their_mean_size": 0.0}}}]}